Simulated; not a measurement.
{"formula": "CrCoRh6", "space_group": "P4/mmm", "property": "electric field gradients and quadrupole couplings", "method": {"name": "r²SCAN", "program": "dft", "known_error": "In our tests on 74 crystals, none a known magnet or with a U, 83 quadrupole couplings lay typically 10% from the measured ones, but small ones can be far off, and in four salts with nearly degenerate d orbitals Fe's Mössbauer splittings were mostly 1.6 to 3 times too large."}, "notes": ["The gradients are those of the magnetic state, whose order, uneven filling of the orbitals or slight distortion can give a site a gradient or an asymmetry that the structure's symmetry forbids.", "The remaining notes are on the crystal's structure and ground state.", "r²SCAN puts the magnetic metals Cr, Fe and Co too low in energy beside many of their compounds, so one that has been made can seem unstable, most of all where that element is among its competing phases.", "r²SCAN can give a metal moments that are too large, or that the real one lacks, and can choose the wrong order."], "caution": "Some of these results are doubtful; see the notes after them.", "structure": {"cell": {"a": 5.338, "c": 3.753}, "sites": [["Cr", "1a", 0, 0, 0], ["Co", "1c", 0.5, 0.5, 0], ["Rh", "2f", 0, 0.5, 0], ["Rh", "4k", 0.2497, 0.2497, 0.5]], "relaxed_in": "r²SCAN", "starting_structure": "a calculated one from the Alexandria database"}, "values": {"sites": null}, "ground_state": {"method": "r²SCAN", "program": "dft", "energy_above_hull_meV_per_atom": 19, "magnetic_order": "antiferromagnetic"}, "notes_on_the_results": {"notes": ["The gradients are for atoms at rest. Vzz is the tensor's principal value of largest size, in 10²¹ V/m², and η its asymmetry. C_Q is the size of eQVzz/h, for ⁵⁹Co, which has spin 7/2 and Q = +420 mb (Stone, IAEA, INDC(NDS)-0833, 2021). A site's number counts its element's sites in the structure's order. None is given as a value, since a gradient at Co didn't settle.", "The gradient at Co didn't settle, since its Vzz of about +0.94 changes by 2.20 on a coarser mesh of k-points.", "Vzz at other sites: Cr −0.74, Rh1 +1.78, Rh2 −0.65 (with η = 0.87, so of unsure sign). Vzz at Cr and Rh is unsure, since it changes much with the k-points.", "At another element's site that isn't called unsure, a coarser mesh of k-points may change the gradient by up to a quarter, or by 0.04 × 10²¹ V/m² where it is small."]}, "run_times": {"this_property": ["r²SCAN single point with electric field gradients, 2 runs (16 atoms, spin-polarised): 40 s (400 k-points) and 55 s (864 k-points) on 16 vCPUs (AMD EPYC)."]}}